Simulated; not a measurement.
{"formula": "Sc2ZrNi2", "space_group": "P4/mbm", "property": "orbital make-up of the electronic states", "method": {"name": "r²SCAN, with Löwdin's projections of the states", "program": "our DFT code", "known_error": "In our tests on 61 crystals, our DFT code and VASP agreed within 0.05 eV on a centre and 1 point on a share nine times in ten, but another choice of orbitals often changes a share by 10 to 60% of itself, and typically moves a centre by 0.1 eV, or by 0.3 for an early metal's d and 0.7 for a metal's p."}, "notes": ["Our DFT code projects the states on free atoms' orbitals, made orthogonal by Löwdin's method, and our own script averages over energy, so counts and shares are approximate.", "A shell's centre is the mean energy of the middle 80% of its filled states, over all its element's atoms, and its marks are the means around their 10% and 90% points. Its count includes its share of the bonds, so a formally empty shell has one too.", "Energies are from the Fermi level, and states are counted down to −12 eV, or −17 for Sc 3d and Zr 4d. A shell may have gaps between its marks, so its centre is a mean and needn't be a level. Weight in a distant band can pull a mark far out, and the centre too.", "Densities of states are of both spins, and are converged to about 5%, except beside narrow peaks and in dips. Those at the Fermi level are averaged over about 0.1 eV, so beside a steep edge they take in its tail.", "The rest of the states lies in shells that aren't named, such as most elements' outer s, or in no orbital, as between the atoms. Most metals' empty p shells aren't projected on, so their neighbours' counts and shares take in part of that weight.", "The d shell of Sc is wide enough to take in part of the neighbours' states, so its weight in the filled states and at the Fermi level can be too high."], "caution": "The crystal's structure or ground state is in some doubt; see the notes after the results.", "values": {"filled_shells": {"Sc 3d": {"electrons_per_atom": 1.8, "centre_eV": -1.61, "lower_mark_eV": -3.3, "upper_mark_eV": -0.2}, "Zr 4d": {"electrons_per_atom": 3.4, "centre_eV": -1.86, "lower_mark_eV": -3.4, "upper_mark_eV": -0.2}, "Ni 3d": {"electrons_per_atom": 8.8, "centre_eV": -2.18, "lower_mark_eV": -3.0, "upper_mark_eV": -1.2}}, "states_at_the_fermi_level_per_eV_per_atom": 0.84, "mean_states_per_eV_per_atom_in_ranges_from_the_fermi_level": {"−1.5 to 0 eV": 0.91, "−0.3 to 0 eV": 1.3, "0 to 0.3 eV": 0.77, "0 to 1.5 eV": 1.06}, "shares_at_the_fermi_level_percent": {"Sc 3d": 38, "Zr 4d": 22, "Ni 3d": 21, "the rest": 19}, "states_at_the_fermi_level_per_eV_per_atom_of_its_element": {"Sc 3d": 0.79, "Zr 4d": 0.94, "Ni 3d": 0.44}}, "structure": {"cell": {"a": 6.485, "c": 4.272}, "sites": [["Sc", "4g", 0.1707, 0.6707, 0], ["Zr", "2b", 0, 0, 0.5], ["Ni", "4h", 0.3727, 0.8727, 0.5]], "relaxed_in": "r²SCAN", "starting_structure": "a calculated one from the Alexandria database"}, "ground_state": {"method": "r²SCAN", "program": "our DFT code", "energy_above_hull_meV_per_atom": 73, "magnetic_order": "none"}, "notes_on_the_results": {"notes": ["Within 1.5 eV of the Fermi level the density of states, per eV and atom and averaged over about 0.1 eV, is highest (1.61) at +1.35 eV. Within 1.5 eV of the Fermi level it is lowest (0.50) at −0.85 eV.", "The remaining notes are on the crystal's structure and ground state.", "The crystal's relaxation moved far from the starting structure."]}, "run_times": {"this_property": ["Our DFT code, r²SCAN single point with density of states (10 atoms, 288 k-points, 1,500-point k-mesh for the density of states): 17 s on 16 vCPUs (AMD EPYC)."]}}